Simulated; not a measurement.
{"formula": "Fe15Rh", "space_group": "Pm-3m", "property": "relaxed structure and formation energy", "method": {"name": "r²SCAN", "program": "dft", "known_error": "On magnetic metals in our tests, it missed measured formation enthalpies by 0.08 eV per atom and volumes by 2% on average. Its competing phases and elements may have used any of our builds. Put on one zero, their energies agreed within 0.13 meV per atom in nine of ten, but about one magnetic run in fifty ended in another state."}, "notes": ["A learned potential took the relaxation's first steps, and DFT finished it. No distortion of lower symmetry was looked for, except any that an order of spins or orbitals brings, so the crystal may be unstable against one.", "The hull is built from a list of measured and predicted phases of these elements, in the same method. Most of those were relaxed by a learned potential and then loosely by DFT, which in a few left the potential's cell as it was.", "In our tests the cohesive energies of 22 transition metals missed by 0.4 eV per atom on average, and a compound carries its elements' errors in proportion.", "The states at the Fermi level are averaged over about 0.1 eV.", "A label such as Fe1 counts that element's sites, in the structure's order.", "The formation energy is relative to ferromagnetic bcc Fe and fcc Rh.", "Our list of phases has no other structure of this formula, so none was compared.", "r²SCAN puts the magnetic metals Cr, Fe and Co too low in energy beside many of their compounds, so one that has been made can seem unstable, most of all where that element is among its competing phases. In our tests, the formation energies of CoSb, Co₂P, Zr₂Co, HfCo₂, FeGe, FeSi and Cr₃Si lay about 0.1 to 0.2 eV per atom above measured ones, but those of Pt's alloys with Cr or Fe (CrPt₃, FePt, FePt₃ and Fe₃Pt) lay about as far below.", "The calculation leaves out spin–orbit coupling, which is strong on Rh, and can change or remove the moments, and with them the order and any gap.", "r²SCAN can give a metal moments that are too large, or that the real one lacks, and can choose the wrong order."], "values": {"formation_energy_eV_per_atom": -0.038, "energy_above_hull_meV_per_atom": 3, "cohesive_energy_eV_per_atom": 4.75, "band_gap_eV": 0.0, "states_at_fermi_level_per_eV_per_atom": 0.75, "unenhanced_sommerfeld_coefficient_mJ_per_K2_per_mol_of_atoms": 1.76, "density_g_per_cm3": 8.18, "volume_Å3_per_atom": 11.93, "magnetic_order": "ferromagnetic", "kind_of_order_is_decided_in_this_method": true, "net_moment_μB_per_formula_unit": 41.13, "dimensions_of_bonding": 3, "is_polar": false, "nearest_neighbours_Å": {"Fe–Fe": 2.47, "Fe–Rh": 2.52}, "neighbours": {"Fe1": "14 Fe (8 at 2.47 and 6 at 2.88 Å)", "Fe2": "12 Fe (8 at 2.50 and 4 at 2.88 Å) and 2 Rh at 2.88 Å", "Fe3": "14 Fe (8 at 2.48 and 6 at 2.88 Å)", "Fe4": "13 Fe (7 at 2.47 to 2.50 and 6 at 2.85 to 2.91 Å) and 1 Rh at 2.52 Å", "Rh": "14 Fe (8 at 2.52 and 6 at 2.88 Å)"}, "lowest_mixture_of_other_formulas": [{"formula": "Fe", "share_of_atoms": 0.75}, {"formula": "Fe3Rh", "space_group": "P4/mmm", "share_of_atoms": 0.25, "formation_energy_eV_per_atom": -0.165, "structure_is_from": "Alexandria"}], "energy_above_that_mixture_meV_per_atom": 3}, "structure": {"cell": {"a": 5.758}, "sites": [["Fe", "1a", 0, 0, 0], ["Fe", "3c", 0, 0.5, 0.5], ["Fe", "3d", 0.5, 0, 0], ["Fe", "8g", 0.2473, 0.2473, 0.2473], ["Rh", "1b", 0.5, 0.5, 0.5]], "relaxed_in": "r²SCAN", "before_relaxation": {"source": "a guess, made by putting other elements into another crystal's structure, and relaxing or resizing it with learned potentials", "space_group": "Pm-3m", "cell": {"a": 5.76}, "sites": [["Fe", "1a", 0, 0, 0], ["Fe", "3c", 0, 0.5, 0.5], ["Fe", "3d", 0.5, 0, 0], ["Fe", "8g", 0.2475, 0.2475, 0.2475], ["Rh", "1b", 0.5, 0.5, 0.5]]}}, "notes_on_the_results": {"notes": ["The relaxed crystal is itself among the listed phases, one built by analogy with a form of Fe₁₅Co."]}, "run_times": {"relaxation_and_ground_state": ["The learned potential PET-OMat, first guess at the structure, which DFT may not use (16 atoms): 8 s on 4 vCPUs (Intel Xeon).", "r²SCAN single point, 12 runs (16 atoms): from 10 s (54 k-points, spin-polarised) to 45 s (256 k-points, spin-polarised, light settings) on 4 vCPUs, summing to 5.5 min.", "r²SCAN single point, 3 runs (16 atoms, spin-polarised): from 20 s (1,024 k-points) to 32 s (1,134 k-points) on 16 vCPUs, summing to 75 s.", "r²SCAN relaxation, 3 runs (16 atoms, 256 k-points, spin-polarised): from 12 s (6 steps) to 49 s (8 steps) on 16 vCPUs, summing to 74 s.", "r²SCAN single point, 2 runs (16 atoms, 256 k-points, spin-polarised, light settings): 46 s to 1.9 min each on 4 vCPUs (AMD EPYC).", "r²SCAN single point with band energies (16 atoms, 1,024 k-points, bands at 55 k-points, spin-polarised): 26 s on 16 vCPUs (AMD EPYC).", "Together these used 80 vCPU-minutes."]}}